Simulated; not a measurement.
{"formula": "ZnGaAsS", "space_group": "R3m", "property": "Seebeck coefficient against doping and temperature", "of": {"carriers": "holes"}, "method": {"name": "Boltzmann equation at a constant relaxation time, on r²SCAN's bands with spin–orbit coupling", "program": "The DFT code and BoltzTraP2 26.3.1", "known_error": "In our only tests with gaps over 1 eV in r²SCAN, on three oxides and TiCoSb, whose gaps reach 2.2 eV, it fell short of all 14 measured coefficients, typically by a third."}, "notes": ["BoltzTraP2 interpolated the bands from 163 k-points that symmetry leaves distinct, and misses further points near the edges by about 1 meV.", "Each mass is that of one parabolic band with as many holes and the same conductivity or Seebeck coefficient.", "The values without an axis are for grains of all orientations side by side.", "While one sign of carrier conducts, the coefficient depends on how the relaxation time changes with energy, and not on its length. The second set of values has scattering in proportion to the density of states, which in doped crystals missed measurements by more, nearly always falling short, and sometimes had the wrong sign.", "Doping only moves the Fermi level in the static crystal's bands, which is crude at 10²¹ per cm³. Phonon drag and polarons are left out, and whether the crystal can be so doped or so heated isn't calculated.", "The remaining notes are on the crystal's structure and ground state.", "The gap in r²SCAN is typically 20 to 30% too narrow, by our tests."], "structure": {"cell": {"a": 3.922, "c": 19.163}, "sites": [["Zn", "3a", 0, 0, 0], ["Ga", "3a", 0, 0, 0.4974], ["As", "3a", 0, 0, 0.8732], ["S", "3a", 0, 0, 0.3748]], "relaxed_in": "r²SCAN", "starting_structure": "a calculated one, made by putting other elements into a structure from the Materials Project or the Crystallography Open Database and relaxing it with the learned potential PET-OMat"}, "values": {"net_doping_per_cm3": [1e+18, 1e+19, 1e+20, 1e+21], "seebeck_coefficient_microvolt_per_K": {"300 K": [371, 192, 90, 34], "600 K": [514, 322, 170, 64], "900 K": [602, 406, 229, 91]}, "seebeck_coefficient_with_scattering_by_density_of_states_microvolt_per_K": {"300 K": [288, 111, 22, 19], "600 K": [404, 213, 71, 37], "900 K": [483, 289, 125, 52]}, "seebeck_coefficient_by_axis_microvolt_per_K": {"a": {"300 K": [369, 191, 90, 34], "600 K": [513, 322, 171, 65], "900 K": [602, 407, 230, 91]}, "c": {"300 K": [395, 215, 91, 21], "600 K": [520, 327, 158, 54], "900 K": [592, 396, 213, 106]}}, "conductivity_over_relaxation_time_1e18_per_ohm_m_s": {"300 K": [0.089, 0.8, 5.4, 42], "600 K": [0.063, 0.61, 5.2, 41], "900 K": [0.053, 0.53, 4.9, 41]}, "conductivity_over_relaxation_time_by_axis_1e18_per_ohm_m_s": {"a": {"300 K": [0.13, 1.1, 7.7, 60], "600 K": [0.09, 0.87, 7.3, 60], "900 K": [0.075, 0.75, 6.9, 58]}, "c": {"300 K": [0.013, 0.12, 1.0, 5.0], "600 K": [0.01, 0.1, 0.9, 5.0], "900 K": [0.0086, 0.085, 0.78, 5.2]}}, "undoped_seebeck_coefficient_microvolt_per_K": {"900 K": -389}, "undoped_seebeck_coefficient_with_scattering_by_density_of_states_microvolt_per_K": {"900 K": -750}, "undoped_seebeck_coefficient_by_axis_microvolt_per_K": {"a": {"900 K": -235}, "c": {"900 K": -802}}, "undoped_conductivity_over_relaxation_time_1e18_per_ohm_m_s": {"900 K": 0.0006}, "undoped_conductivity_over_relaxation_time_by_axis_1e18_per_ohm_m_s": {"a": {"900 K": 0.00066}, "c": {"900 K": 0.00049}}, "undoped_carriers_of_each_sign_per_cm3": {"900 K": 2900000000000000.0}, "fermi_level_below_the_valence_band_top_eV": {"300 K": [-0.05, 0.02, 0.14, 0.4], "600 K": [-0.17, -0.04, 0.11, 0.39], "900 K": [-0.32, -0.14, 0.06, 0.38]}, "conductivity_mass_in_electron_masses": {"300 K": [0.32, 0.35, 0.52, 0.67], "600 K": [0.45, 0.46, 0.54, 0.68], "900 K": [0.53, 0.54, 0.58, 0.7]}, "seebeck_mass_in_electron_masses": {"300 K": [0.38, 0.41, 0.69, 1.1], "600 K": [0.58, 0.61, 0.79, 1.1], "900 K": [0.77, 0.78, 0.88, 1.1]}, "highest_power_factor_over_relaxation_time_1e10_W_per_m_K2_s": {"300 K": 6.2, "600 K": 20, "900 K": 36}, "doping_at_that_power_factor_per_cm3": {"300 K": 3e+20, "600 K": 4e+20, "900 K": 5e+20}, "seebeck_coefficient_at_that_power_factor_microvolt_per_K": {"300 K": 64, "600 K": 103, "900 K": 125}, "with_a_coefficient_of_at_least_100_microvolt_per_K": {"highest_power_factor_over_relaxation_time_1e10_W_per_m_K2_s": {"300 K": 3.9}, "doping_at_that_power_factor_per_cm3": {"300 K": 7e+19}, "seebeck_coefficient_at_that_power_factor_microvolt_per_K": {"300 K": 101}}, "gap_of_these_bands_eV": 1.39}, "ground_state": {"method": "r²SCAN", "program": "dft", "energy_above_hull_meV_per_atom": 40, "magnetic_order": "none"}, "notes_on_the_results": {"notes": ["The bands have a gap of 1.39 eV, against a gap of 1.49 eV without spin–orbit coupling.", "Within 0.3 eV of their top, the valence bands have maxima at Γ (one valley) and at Γ (one valley, 0.18 eV lower).", "The undoped values hang on the gap, and the coefficient above all on the assumption that electrons and holes have the same relaxation time. At 900 K they hold only for a perfect crystal, since a real one's defects can outnumber so few carriers. At 300 and 600 K the gap is too wide for the sums to give them.", "The highest power factor is sought among the dopings of 10¹⁷ to 10²¹ per cm³ that give the coefficient the carriers' own sign, and leave the Fermi level within 0.5 eV of the gap. At 300 K its coefficient is under 100 μV/K in size, so the carriers' own conduction of heat would leave a poor thermoelectric."]}, "run_times": {"this_property": ["r²SCAN+SOC single point with band energies, 4 runs (4 atoms, 108 k-points): from 10 s (bands at 16 k-points) to 17 s (bands at 70 k-points) on 4 vCPUs (AMD EPYC), summing to 54 s.", "BoltzTraP2, band interpolation and Boltzmann transport (4 atoms, 10 bands, 163 irreducible k-points): 18 s on 4 vCPUs (AMD EPYC).", "BoltzTraP2, band interpolation and search for valleys (4 atoms, 10 bands, 163 irreducible k-points): 18 s on 4 vCPUs (AMD EPYC).", "Together these used 6.0 vCPU-minutes."]}}